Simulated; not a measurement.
{"formula": "Be2Ge2As3P", "space_group": "C2", "property": "effective masses", "method": {"name": "r²SCAN without spin–orbit coupling or phonons, as the bare bands' conductivity masses, averaged over each edge's carriers at 300 K", "program": "The DFT code and BoltzTraP2 26.3.1", "known_error": "In our tests against HSE06 with spin–orbit coupling, r²SCAN's mean masses were 8% off for the electrons of 12 semiconductors and 13% off for the holes of nine, which were mostly too light."}, "notes": ["A carrier's mass is the harmonic mean over directions.", "The distance to the next band is the least at one k-point, among the states within 0.1 eV of the edge.", "Coordinates of k are in the reciprocal axes of the conventional cell."], "structure": {"cell": {"a": 11.985, "b": 5.35, "c": 5.342, "beta": 116.46}, "sites": [["Be", "4c", 0.1216, 0, 0.863], ["Ge", "4c", 0.1236, 0.4865, 0.379], ["As", "2a", 0, 0.7696, 0], ["As", "4c", 0.2501, 0.2428, 0.2199], ["P", "2b", 0, 0.2192, 0.5]], "relaxed_in": "r²SCAN", "starting_structure": "a calculated one from the Open Quantum Materials Database"}, "values": {"electron_mass_mₑ": 0.38, "electron_masses_by_direction_mₑ": {"at 8° from c": 0.31, "along b": 0.32, "at 8° from the normal to the bc plane": 0.65}, "electron_density_of_states_mass_mₑ": 0.57, "effective_density_of_conduction_states_at_300_K_per_cm3": 1.1e+19, "conduction_bottom_at": "near k = (0.89, 0, 0)", "distance_to_the_next_conduction_band_eV": 0.01, "hole_mass_mₑ": 0.33, "hole_masses_by_direction_mₑ": {"at 20° from a": 0.21, "along b": 0.32, "at 20° from the normal to the ab plane": 0.83}, "hole_density_of_states_mass_mₑ": 0.66, "effective_density_of_valence_states_at_300_K_per_cm3": 1.3e+19, "valence_top_at": "Γ", "distance_to_the_next_valence_band_eV": 0.0}, "ground_state": {"method": "r²SCAN", "program": "dft", "energy_above_hull_meV_per_atom": 3, "magnetic_order": "none"}, "notes_on_the_results": {"notes": ["The remaining notes are on the crystal's structure and ground state.", "At its size, the gap in r²SCAN is typically 20 to 40% too narrow, by our tests, and can be under half the real one."]}, "run_times": {"this_property": ["r²SCAN single point with band energies (8 atoms, 128 k-points, bands at 95 k-points): 27 s on 4 vCPUs (Intel Xeon).", "r²SCAN single point with band energies, 4 runs (8 atoms, 128 k-points): from 11 s (bands at 320 k-points) to 24 s (bands at 299 k-points) on 16 vCPUs, summing to 62 s.", "BoltzTraP2, band interpolation and Boltzmann transport (8 atoms, 6 bands, 613 irreducible k-points): 6 s on 4 vCPUs (Intel Xeon).", "Together these used 19 vCPU-minutes."]}}